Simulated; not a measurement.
{"material": "amorphous Sn₄₅Zn₂₁Ga₂₀Zr₁₄ oxide", "nominal_atomic_percent": {"Ga": 7.43, "O": 62.83, "Sn": 16.73, "Zn": 7.81, "Zr": 5.2}, "how_its_cells_were_made": "The learned potential PET-MAD-S 1.6 cooled 6 melts of about 102 atoms (starting temperature 2900 to 3600 K) at 64 to 78 K/ps, with its pressure corrected to DFT's, to 45% of their starting temperature, and then to 300 K in a few ps. VASP, in r²SCAN+rVV10 without spin, then relaxed each glass's atoms and volume at 0 K. Springs kept the hot anions from pairing. So fast a quench leaves more disorder than a real glass has, and the composition may really crystallise or unmix.", "cell": "Number 1 of 6. One cell's values scatter about the glass's.", "atoms_in_the_cell": {"Ga": 8, "O": 64, "Sn": 17, "Zn": 8, "Zr": 5}, "structure": {"method": "A learned potential's quench, last relaxed in r²SCAN+rVV10 by our DFT code.", "cubic_cell_side_angstrom": 10.772, "positions_angstrom": {"Ga": [[10.19, 8.25, 2.09], [5.26, 2.25, 2.95], [4.01, 1.34, 10.69], [9.27, 2.74, 6.97], [10.69, 5.43, 5.71], [2.19, 10.15, 8.28], [3.55, 2.22, 7.75], [9.67, 0.44, 1.38]], "O": [[3.56, 0.68, 8.86], [4.93, 3.38, 7.73], [0.14, 1.73, 7.02], [2.92, 2.89, 0.23], [0.9, 0.46, 9.19], [3.65, 8.13, 0.53], [4.73, 8.36, 8.54], [0.12, 4.04, 9.97], [7.72, 6.47, 10.3], [5.08, 10.73, 0.49], [1.35, 4.29, 6.1], [8.11, 0.41, 0.37], [2.85, 6.11, 7.84], [10.55, 6.34, 9.31], [7.65, 3.73, 9.65], [9.84, 4.54, 7.32], [7.47, 5.19, 5.08], [2.62, 7.4, 4.68], [3.92, 1.11, 3.31], [8.74, 3.64, 2.63], [1.62, 10.71, 4.74], [2.32, 0.54, 0.61], [6.78, 0.22, 8.63], [9.13, 1.73, 8.71], [6.33, 2.81, 4.39], [9.47, 6.51, 1.67], [1.25, 4.62, 1.75], [8.43, 9.17, 2.31], [1.01, 7.53, 1.26], [7.23, 0.17, 4.54], [9.47, 0.63, 3.23], [10.3, 5.43, 4.0], [9.59, 2.73, 5.09], [6.71, 5.81, 2.38], [0.62, 9.55, 7.15], [2.1, 3.11, 8.53], [5.7, 8.37, 2.27], [5.24, 6.95, 5.94], [9.57, 9.3, 9.12], [8.55, 7.15, 7.73], [8.99, 10.52, 6.3], [7.42, 2.36, 6.76], [1.28, 2.37, 3.44], [4.68, 3.73, 2.12], [5.03, 0.31, 6.49], [10.75, 9.78, 1.1], [1.98, 8.66, 9.38], [8.17, 7.66, 4.59], [2.89, 1.9, 6.06], [6.73, 1.36, 2.29], [0.45, 7.04, 6.44], [2.25, 5.65, 10.3], [10.57, 8.74, 3.95], [6.8, 8.98, 6.72], [4.91, 5.77, 10.46], [6.69, 8.77, 10.69], [4.5, 4.57, 5.14], [2.45, 9.5, 2.53], [5.53, 2.38, 10.26], [4.51, 9.32, 4.51], [3.81, 6.14, 2.4], [2.97, 9.49, 6.67], [10.57, 1.98, 0.98], [6.86, 5.24, 7.57]], "Sn": [[8.47, 5.6, 3.3], [8.77, 9.62, 4.33], [0.31, 5.83, 0.46], [3.47, 7.13, 9.52], [7.02, 0.29, 6.6], [1.9, 9.28, 0.58], [3.59, 0.27, 5.07], [8.13, 2.06, 3.77], [7.26, 6.93, 6.22], [1.0, 2.32, 5.36], [4.83, 8.79, 6.51], [10.07, 0.07, 8.0], [6.12, 3.91, 6.15], [6.23, 6.97, 0.81], [3.21, 4.67, 1.15], [7.4, 1.74, 9.81], [1.26, 8.71, 5.39]], "Zn": [[5.19, 5.14, 3.45], [3.38, 5.94, 5.9], [2.03, 0.74, 2.64], [7.99, 8.35, 9.36], [10.51, 7.91, 8.09], [5.41, 9.88, 9.52], [5.67, 4.2, 9.41], [10.69, 3.4, 2.52]], "Zr": [[3.74, 8.09, 2.95], [1.23, 4.86, 8.28], [6.66, 10.14, 1.63], [8.56, 5.35, 8.9], [1.11, 2.18, 10.27]]}}, "density": {"method": "The volume that VASP's r²SCAN+rVV10 gave after the learned potential's quench.", "known_error": "It was 4% from the measured density (root mean square) in 45 oxide glasses and dense films.", "g_per_cm3": 6.08}, "thermal_conductivity": {"method": "Calculated by the harmonic theory of Allen and Feldman, in r²SCAN+rVV10 without spin, by our plane-wave PAW DFT code. That relaxed the cell's atoms again at its volume, to 0.003 eV/Å, and found its force constants by perturbation theory, at 500 eV and Γ. They were interpolated to 4×4×4 wavevectors, with the long-ranged forces of the Born charges. A mode's diffusivity sums its couplings to the others by the heat flux, and we gave that sum's delta function a Gaussian's standard deviation of 1 meV, which is four spacings of the lower half of the modes. The modes have Bose–Einstein statistics, and the structure is frozen at every temperature. Anharmonicity, the long free paths of sound waves, any electrons' heat and a film's interfaces are left out.", "known_error": "It usually reads low, and it failed its check on films. For about 55 bulk oxide glasses at room temperature, it gave a median 0.8 of the measured value, and 0.65 to 1.1 for eight in ten. About a quarter of those were measured as diffusivities, which we multiplied by our own heat capacities. For 19 oxide and nitride films the median was 0.8 too, but that range was 0.5 to 1.6, and it predicted the changes between one laboratory's films no better than assuming none. In–Zn and In–Ga–Zn oxides read 0.45 to 0.75, and no oxide of Hf or Zr could be checked. Other temperatures are nearly unchecked, and the cold values can be much lower still, as Si₃N₄'s was at 100 K.", "at_300_k_w_per_m_k": 0.869, "along_x_y_and_z_at_300_k_w_per_m_k": [0.847, 0.934, 0.827], "by_temperature_w_per_m_k": {"100 K": 0.455, "150 K": 0.619, "200 K": 0.733, "250 K": 0.813, "300 K": 0.869, "400 K": 0.938, "500 K": 0.976, "600 K": 0.999}}, "dielectric_response": {"method": "Perturbation theory in r²SCAN+rVV10 by our DFT code, on a shifted 2×2×2 mesh, with the ions' part from the harmonic modes at Γ. One soft mode can dominate that part in a cell.", "known_error": "These weren't themselves checked against measurements. In 356 oxide cells both constants were a median 2% above those of a method in VASP, whose static constant erred by about 25% against measured oxides. That one was 1.6 to 1.8 times too high for five of nine films with much La or Zr, and only 0.4 to 0.6 of the four highest measured constants, those of Nb₂O₅, SrTa₂O₆, LaLuO₃ and a bismuth borate.", "electronic_dielectric_constant": 4.19, "static_dielectric_constant": 14.7, "mean_born_charges_e": {"Ga": 3.06, "O": -2.14, "Sn": 4.1, "Zn": 2.24, "Zr": 5.01}}, "run_times": ["r²SCAN+rVV10 relaxation, perturbation theory with a field and Allen–Feldman sums in our DFT code (102 atoms): 614 s on 16 vCPUs (AMD EPYC)."]}